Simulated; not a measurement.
{"formula": "Ca3AuN", "space_group": "Pm-3m", "property": "relaxed structure and formation energy", "method": {"name": "r²SCAN", "program": "our DFT code", "known_error": "On compounds other than oxides and halides in our tests, it missed measured formation enthalpies by 0.06 eV per atom and volumes by 1.6% on average. Its competing phases and elements may have used one too. Put on one zero, their energies agreed within 0.13 meV per atom in nine of ten, but about one magnetic run in fifty ended in another state."}, "notes": ["A learned potential took the relaxation's first steps, and DFT finished it. No distortion of lower symmetry was looked for, except any that an order of spins or orbitals brings, so the crystal may be unstable against one.", "The values with spin–orbit coupling rest on a further run, with no atom moved. All the others leave it out. In our tests on six compounds, our DFT code and VASP differed by 0.01 eV per atom on average in the coupling's effect on the formation energy.", "The hull is built from a list of measured and predicted phases of these elements, in the same method. Most of those were relaxed by a learned potential and then loosely by DFT, which in a few left the potential's cell as it was.", "In our tests the cohesive energies of 22 transition metals missed by 0.4 eV per atom on average, and a compound carries its elements' errors in proportion.", "The states at the Fermi level are averaged over about 0.1 eV.", "The formation energy is relative to fcc Ca, fcc Au and N₂ molecules.", "Our list of phases has no other structure of this formula, so none was compared."], "values": {"formation_energy_eV_per_atom": -0.845, "energy_above_hull_meV_per_atom": 34, "cohesive_energy_eV_per_atom": 3.74, "band_gap_eV": 0.0, "states_at_fermi_level_per_eV_per_atom": 0.49, "unenhanced_sommerfeld_coefficient_mJ_per_K2_per_mol_of_atoms": 1.15, "density_g_per_cm3": 4.96, "volume_Å3_per_atom": 22.18, "magnetic_order": "none", "formation_energy_with_spin_orbit_eV_per_atom": -0.859, "band_gap_with_spin_orbit_eV": 0.0, "states_at_fermi_level_with_spin_orbit_per_eV_per_atom": 0.38, "dimensions_of_bonding": 3, "is_polar": false, "nearest_neighbours_Å": {"Ca–N": 2.4, "Ca–Au": 3.4}, "neighbours": {"Ca": "2 N at 2.40 Å (180° apart), 8 Ca at 3.40 Å and 4 Au at 3.40 Å", "Au": "12 Ca at 3.40 Å [cuboctahedron]", "N": "6 Ca at 2.40 Å [NCa₆ octahedron]"}, "lowest_mixture_of_other_formulas": [{"formula": "Ca2N", "space_group": "R-3m", "share_of_atoms": 0.6, "formation_energy_eV_per_atom": -0.897, "structure_is_from": "the Materials Project"}, {"formula": "CaAu", "space_group": "P2_1/m", "share_of_atoms": 0.4, "formation_energy_eV_per_atom": -0.853, "structure_is_by_analogy": true}], "energy_above_that_mixture_meV_per_atom": 34}, "measured": ["Measured at an unlisted temperature: a = 4.822 Å (Angewandte Chemie (German Edition) 105, 738, 1993; COD 1510068). The relaxed volume is 1.1% smaller.", "Measured: volume 22.42 Å³/atom (diffraction)."], "structure": {"cell": {"a": 4.804}, "sites": [["Ca", "3c", 0, 0.5, 0.5], ["Au", "1a", 0, 0, 0], ["N", "1b", 0.5, 0.5, 0.5]], "relaxed_in": "r²SCAN", "before_relaxation": {"source": "a measured one from the Crystallography Open Database", "space_group": "Pm-3m", "cell": {"a": 4.822}, "sites": [["Ca", "3c", 0, 0.5, 0.5], ["Au", "1a", 0, 0, 0], ["N", "1b", 0.5, 0.5, 0.5]]}}, "notes_on_the_results": {"notes": ["The relaxed crystal is itself among the listed phases, one from the Materials Project, and the Materials Project or the COD lists a sample in its space group.", "No moments survive from a start with parallel spins."]}, "run_times": {"relaxation_and_ground_state": ["Our DFT code, r²SCAN single point, 4 runs (5 atoms): from 5 s (500 k-points, light settings) to 7 s (500 k-points, spin-polarised, light settings) on 4 vCPUs (AMD EPYC), summing to 24 s.", "Our DFT code, r²SCAN relaxation (5 atoms, 500 k-points, 3 steps): 6 s on 4 vCPUs (AMD EPYC).", "Our DFT code, r²SCAN single point with band energies (5 atoms, 500 k-points, bands at 85 k-points): 10 s on 4 vCPUs (AMD EPYC).", "Our DFT code, r²SCAN single point with density of states (5 atoms, 256 k-points, 2,048-point k-mesh for the density of states): 7 s on 4 vCPUs (AMD EPYC).", "Our DFT code, r²SCAN+SOC single point with density of states (5 atoms, 256 k-points, 2,048-point k-mesh for the density of states): 8 s on 16 vCPUs (AMD EPYC).", "Together these used 5.3 vCPU-minutes."]}}